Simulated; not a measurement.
{"formula": "Ag4Zn5", "space_group": "I4/mmm", "property": "electric field gradients and quadrupole couplings", "method": {"name": "r²SCAN", "program": "dft", "known_error": "In our tests on 74 crystals, 83 quadrupole couplings of various elements lay typically 10% from the measured ones, and within 25% four times in five, though small ones can be far off."}, "notes": ["The gradients are for atoms at rest. Vzz is the tensor's principal value of largest size. A coupling is the size of eQVzz/h, for the isotope's tabulated quadrupole moment Q (Stone, IAEA, INDC(NDS)-0833, 2021). A site's number counts its element's sites in the structure's order."], "caution": "Some of these results are doubtful; see the notes after them.", "structure": {"cell": {"a": 8.286, "c": 4.043}, "sites": [["Ag", "8i", 0.3218, 0, 0], ["Zn", "2a", 0, 0, 0], ["Zn", "8h", 0.3362, 0.3362, 0]], "relaxed_in": "r²SCAN", "starting_structure": "a calculated one from the Alexandria database"}, "values": {"sites": {"Ag": {"Vzz_1e21_V_per_m2": 1.07, "asymmetry": 0.96}, "Zn1": {"Vzz_1e21_V_per_m2": 1.16, "asymmetry": 0.0, "Vzz_axis": "along c", "isotope": "67Zn", "quadrupole_coupling_size_MHz": 3.43, "highest_NQR_line_MHz": 1.03}, "Zn2": {"Vzz_1e21_V_per_m2": 1.04, "asymmetry": 0.87, "Vzz_axis": "at right angles to c", "isotope": "67Zn", "quadrupole_coupling_size_MHz": 3.06, "highest_NQR_line_MHz": 0.827}}}, "ground_state": {"method": "r²SCAN", "program": "dft", "energy_above_hull_meV_per_atom": 26, "magnetic_order": "none"}, "notes_on_the_results": {"notes": ["At Zn1, a coarser mesh of k-points changes the gradient by 11%.", "At Zn2, a coarser mesh of k-points changes the gradient by 6%.", "At Ag, a coarser mesh of k-points may change the gradient by up to a quarter, or by 0.04 × 10²¹ V/m² where it is small.", "Where the asymmetry is near 1, Vzz's sign and axis say little."]}, "run_times": {"this_property": ["r²SCAN single point with electric field gradients (9 atoms, 2,880 k-points): 16 s on 16 vCPUs (AMD EPYC).", "r²SCAN single point with electric field gradients (9 atoms, 1,440 k-points): 32 s on 4 vCPUs (AMD EPYC).", "Together these used 6.4 vCPU-minutes."]}}